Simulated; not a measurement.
{"formula": "Rb2AgAsCl6", "space_group": "Fm-3m", "property": "spin–orbit splittings at the band edges", "method": {"name": "r²SCAN with spin–orbit coupling", "program": "dft", "known_error": "In our tests on 11 semiconductors with no atom heavier than tellurium, r²SCAN's split-off energies were typically 5% under the measured ones (in Carrier and Wei, arXiv:cond-mat/0403409), while its gaps are usually too narrow, and its spin splittings have had only one test against measurement (Sakano et al., arXiv:1205.3005)."}, "notes": ["The bands, and so the gap, were made self-consistent with spin–orbit coupling, with no atom moved.", "The crystal has an inversion, which with time reversal keeps every level twofold, so no band's spins are split.", "The remaining notes are on the crystal's structure and ground state.", "r²SCAN+rVV10 puts Cu's and Ag's filled d levels too high, so such a compound's gap is typically 1 to 2 eV too narrow, and can close."], "structure": {"cell": {"a": 10.244}, "sites": [["Rb", "8c", 0.25, 0.25, 0.25], ["Ag", "4a", 0, 0, 0], ["As", "4b", 0.5, 0.5, 0.5], ["Cl", "24e", 0.2572, 0, 0]], "relaxed_in": "r²SCAN+rVV10", "starting_structure": "a calculated one from the Open Quantum Materials Database"}, "values": {"r²SCAN_gap_without_the_coupling_eV": 1.37, "r²SCAN_gap_with_the_coupling_eV": 1.36, "valence_top_at": "X", "conduction_bottom_at": "L", "valence_spin_splitting_meV": 0, "valence_spin_splitting_coefficient_α_eV_Å": 0, "conduction_spin_splitting_meV": 0, "conduction_spin_splitting_coefficient_α_eV_Å": 0}, "ground_state": {"method": "r²SCAN+rVV10", "program": "dft", "energy_above_hull_meV_per_atom": 8, "magnetic_order": "none"}, "notes_on_the_results": {"notes": ["Without the coupling, neither edge is a threefold level that lies clear of the other bands, so no split-off energy is given."]}, "run_times": {"this_property": ["r²SCAN single point, 2 runs (10 atoms): 6 s (5×5×5 k-mesh) and 9 s (4×4×4 k-mesh) on 4 vCPUs.", "r²SCAN single point with band energies, 2 runs (10 atoms, 4×4×4 k-mesh): 7 s (bands at 14 k-points) and 12 s (bands at 22 k-points) on 4 vCPUs.", "r²SCAN+SOC single point with band energies (10 atoms, 4×4×4 k-mesh, with a search for the band edges over many further k-points): 5 s on 16 vCPUs (AMD EPYC).", "Together these used 3.6 vCPU-minutes."]}}